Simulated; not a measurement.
{"formula": "Zr9Ni2P4", "space_group": "P4/mbm", "property": "Bader charges", "method": {"name": "r²SCAN, with Bader's analysis of the density", "program": "our DFT code", "known_error": "In our tests on over 100 crystals, our DFT code's and VASP's mean charges of an element differed by 0.01 e in the median, and by about 0.3 e at most, in perchlorates, where our DFT code's match a calculation with all the electrons."}, "notes": ["Sites are numbered by element in the order of the structure's list, and are given only where an element's atoms differ by 0.05 e or more.", "A Bader charge is not an oxidation state: in a salt it's usually smaller, and in an alloy it also counts how the atoms share the space.", "Our own script averages the atoms' charges, and gives any maximum of the density on a bond between two like atoms of a non-metal or metalloid to those atoms.", "Electrons between the atoms, as in an electride, count as an atom's unless the density has a maximum there."], "structure": {"cell": {"a": 12.046, "c": 3.692}, "sites": [["Zr", "2a", 0, 0, 0], ["Zr", "4g", 0.0963, 0.5963, 0], ["Zr", "4h", 0.3808, 0.8808, 0.5], ["Zr", "8j", 0.1039, 0.8185, 0.5], ["Ni", "4g", 0.2545, 0.7545, 0], ["P", "8i", 0.0564, 0.2246, 0]], "relaxed_in": "r²SCAN", "starting_structure": "a measured one from the Crystallography Open Database"}, "values": {"mean_charges_e": {"Zr": 1.07, "Ni": -1.13, "P": -1.83}, "charges_of_unlike_sites_e": {"Zr1": 0.81, "Zr2": 0.72, "Zr3": 1.07, "Zr4": 1.3}, "mean_basin_volumes_Å3": {"Zr": 16.8, "Ni": 16.2, "P": 21.1}}, "ground_state": {"method": "r²SCAN", "program": "our DFT code", "energy_above_hull_meV_per_atom": 0, "magnetic_order": "none"}, "run_times": {"this_property": ["Our DFT code, r²SCAN single point with Bader charges (30 atoms, 162 k-points): 38 s on 16 vCPUs (AMD EPYC)."]}}